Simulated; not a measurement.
{"formula": "TmCu2In", "space_group": "Fm-3m", "property": "electron–phonon coupling and superconductivity", "method": {"name": "Harmonic phonons and their coupling to the electrons by linear response in r²SCAN, without spin–orbit coupling, and then the isotropic Eliashberg equations, with an assumed μ* of 0.13, the conventional value (arXiv:cond-mat/9604124), which we take at the phonons' root mean square energy", "program": "our DFT code", "known_error": "In our tests on 39 superconductors it gave 0.3 to 5.5 times the measured transition temperature, and typically 1.3 times, on 20 its λ was typically 1.5 times the value inferred from experiment, and a few metals that hardly superconduct, or don't, got transitions of up to 12 K, but no crystal in those tests has 4f moments."}, "notes": ["The mesh of phonons stands for a supercell 14 Å wide. The electrons' smearing of 0.4 eV, with which the phonons were calculated, can hide a weak charge-density wave. For the sums over the Fermi surface, the phonons and their coupling were interpolated onto a much denser mesh.", "The 4f moments of Tm, which would break the pairs and could remove any transition, are left out.", "A transition temperature of zero means that none was found down to 0.1 K.", "The remaining notes are on the crystal's structure and ground state.", "Tm is calculated as trivalent, with its 4f electrons held in the core, so their moment and levels are left out. Its PAW file is pslibrary's, regenerated with an added f projector that was set by agreement with VASP."], "caution": "Some of these results are doubtful; see the notes after them.", "structure": {"cell": {"a": 6.514}, "sites": [["Tm", "4a", 0, 0, 0], ["Cu", "8c", 0.25, 0.25, 0.25], ["In", "4b", 0.5, 0.5, 0.5]], "relaxed_in": "r²SCAN", "starting_structure": "a measured one from the Crystallography Open Database"}, "values": {"electron_phonon_coupling_lambda": 0.35, "lambda_by_the_element_that_moves": {"Tm": 0.1, "Cu": 0.17, "In": 0.07}, "three_lowest_branches_share_of_lambda_percent": 49, "most_strongly_coupled_share_of_the_zone_that_gives_half_of_lambda_percent": 38, "superconducting_temperature_without_4f_moments_K": 0.0, "superconducting_temperature_at_other_mu_star_without_4f_moments_K": {"0.10": 0.18, "0.16": 0}, "superconducting_temperature_anisotropic_without_4f_moments_K": 0.0, "sommerfeld_coefficient_with_phonon_enhancement_mJ_per_K2_per_mol_of_formula_units": 4.4, "states_of_both_spins_at_fermi_level_per_eV_per_atom": 0.35, "plasma_energy_eV": 5.2, "root_mean_square_fermi_speed_1e6_m_per_s": 0.72, "coupling_weighted_logarithmic_mean_phonon_energy_meV": 11, "coupling_weighted_root_mean_square_phonon_energy_meV": 13, "lambda_times_mean_square_phonon_energy_meV2": 58, "phonon_energy_below_which_half_of_lambda_lies_meV": 11, "highest_phonon_energy_meV": 21}, "ground_state": {"method": "r²SCAN", "program": "our DFT code", "energy_above_hull_meV_per_atom": 33, "magnetic_order_without_4f_moments": "none"}, "notes_on_the_results": {"notes": ["The density of states is averaged over much less than 0.1 eV, and a mean over that range differs from it.", "With an eighth of the points on the mesh for the Fermi surface, λ comes out within 1%. The full mesh's density of states is within 3% of the converged one. The phonons' own mesh wasn't refined. The phonons were calculated directly at none of the wavevectors that would double the primitive cell, so an instability there could be missed."]}, "run_times": {"this_property": ["Our DFT code, r²SCAN single point (4 atoms, 5×5×5 k-mesh): 5 s on 4 vCPUs (AMD EPYC).", "Our DFT code, r²SCAN relaxation, 2 runs (4 atoms, 4 steps): 7 s (8×8×8 k-mesh) and 13 s (15×15×15 k-mesh) on 4 vCPUs (AMD EPYC).", "Our DFT code, r²SCAN DFPT electron–phonon coupling with its ground state, Boltzmann resistivity and Eliashberg equations (4 atoms, 9×9×9 k-mesh, 3×3×3 q-mesh, 22×22×22 fine k- and q-mesh): 7.6 min on 16 vCPUs (AMD EPYC).", "Together these used 2.1 vCPU-hours."]}}